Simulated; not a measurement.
{"film": "amorphous In–Ga–Zn oxide (In:Ga:Zn = 3:2:1)", "defect": "an oxygen vacancy", "method": "Plane-wave PAW DFT in VASP 6.6.1, with the potentials In_d, Ga_d_GW, Zn, O and H, at 450 eV, in a periodic amorphous cell of about 72 metal atoms, made self-consistent at the one k-point (¼, ¼, ¼). Each run begins with a rough one in PBEsol, which in a charged cell gives a BRMIX warning, as it starts from neutral atoms. Every run is a single point at a structure that r²SCAN relaxed in our DFT code, in a cell that a learned potential had quenched. A defect's structure is a minimum from a search about one site. It needn't be the lowest there, nor its charge the stable one. The cell has one defect for about 100 O, and a uniform background cancels any charge. Its O are matched to the perfect film's by the least movement, which also names any vacant site, and a distance from the defect is from the nearest of that site and its H. r²SCAN and LAK are meta-GGAs, and HSE06 is a screened hybrid. A quadrupole coupling, as NMR sees it, is C_Q = eQV_zz/h, where V_zz is the largest principal value in size of the electric field gradient at the nucleus, with the atoms at rest and no spin. η is that tensor's asymmetry, from 0 to 1, and near 1 the sign of C_Q means little. Q is 2.85783 for ²H, −25.58 for ¹⁷O, 772 for ¹¹⁵In, 107 for ⁷¹Ga and 122 for ⁶⁷Zn, in mb (Pyykkö, Mol. Phys. 116, 1328, 2018), the last good to 8%. The cores are frozen, so their polarisation is left out. The atoms described are any H, any hydroxyl's O, the nearest metal to any H on metal and, where electrons are trapped, the nearby metal or pair of metals whose spheres gain most s electrons in r²SCAN. Beside an H, those must also match the metals that hold the electrons in our DFT code. If that leaves no O or no metal, the most changed one is added, which is that within 4 Å whose 1s level the defect moves most, up or down. In, Ga and Zn count as bonded to O within 2.65, 2.35 and 2.5 Å, and to H within 2.45, 2.2 and 2.25, and H to O within 1.3.", "film's_making": "The film is modelled by 8 cubic, periodic and stoichiometric cells of 174 atoms, with no surface and no hydrogen of their own. A learned potential cooled each from a melt, at 10 K/ps from 1,900 to 700 K, at no pressure. r²SCAN relaxed the cells to zero pressure, though a cube keeps a shear stress of about 1 GPa, and aged them: it put a vacancy (neutral, and +2) or a proton at each O, or a hydride beside each metal atom, relaxed, undid that and relaxed again, and kept any form that was over 0.04 eV lower with no O–O or metal–metal bond. A wider search can still find lower ones. A sputtered or ALD film isn't made so, and its structure may differ.", "known_errors": "Against PySCF's r²SCAN with all electrons in 11 small molecules, the gradients at In, Ga and Zn were on average 10 to 12% too small with the usual potentials, and 2 to 4% with semicore ones, which free the next s and p shells. With either they were about 4% too small at O, and 3% too large at H. In four cells of amorphous InGaZnO₄, semicore potentials raised In's by 10%, Ga's by 9% and Zn's by 4%. No value here is corrected for that. In five defects' cells with the usual potentials, a cutoff of 600 eV or four k-points moved an element's in r²SCAN by under 1% on average. No larger cell was tried, and no second code has repeated a film.", "lab_check": "Against seven measured couplings of Zn, Ga and O in crystalline oxides and hydroxides, r²SCAN's median miss was 20%, which misses our bar of 15%, LAK's 20% and HSE06's 18%. r²SCAN's were 20 to 26% too small at three Ga, 43% at the one Zn, and up to 17% too large at three O. With semicore potentials, which we tried afterwards, its median miss was 18%. We found none at In or H, or in a film.", "series": "Quadrupole couplings: oxygen vacancies in amorphous In–Ga–Zn oxide (In:Ga:Zn = 3:2:1)", "cell": {"name": "cell 5, site 109", "atoms_with_no_defect": "In36 Ga24 Zn12 O102", "side_Å": 12.98, "film's_density_g/cm³": 6.15}, "charge": "0", "metals_about_the_vacant_site_in_the_perfect_film": "InGa2Zn", "atoms_within_4_Å_of_the_defect_or_described_below,_by_their_numbers_in_this_cell,_xyz_in_Å": "the vacant site: 0.00 0.00 0.00; Ga 39: -0.65 0.62 -1.52; In 7: -1.37 -1.13 0.39; O 146: -0.19 -0.58 2.32; Zn 61: 2.32 0.64 -0.64; O 96: 0.92 1.63 -1.69; Ga 41: -0.06 1.32 2.18; O 111: -0.60 2.38 0.84; O 94: -2.68 0.26 1.44; O 102: 2.07 -0.79 -2.30; O 106: -1.73 2.18 -1.61; O 165: -0.84 -0.43 -3.09; Ga 36: 1.17 -1.77 2.77; O 167: 2.72 2.16 0.60; O 154: 1.74 -2.80 1.38; O 151: -1.24 -3.13 1.20; O 143: 3.53 -0.54 0.37; In 15: -2.73 2.27 0.56; O 88: 1.65 1.53 2.85; In 18: 0.13 3.54 -0.90; O 123: -3.02 -2.01 -0.72; Ga 45: 0.78 -1.65 -3.46; Zn 60: 3.28 0.59 2.07; O 74: -0.12 -3.05 -2.52", "nuclei": [{"nucleus": "¹⁷O of atom 111", "is": "the most changed O within 4 Å", "neighbours_(and_how_many_O_each_metal_has)": "Ga at 1.80 Å (4 O), In at 2.15 Å (6 O), In at 2.22 Å (6 O)", "from_the_defect_Å": 2.6, "in_the_perfect_film": "Ga at 1.88 Å (6 O), In at 2.19 Å (6 O), In at 2.20 Å (6 O)", "moved_from_there_Å": 0.32, "in_the_perfect_film_in_r²SCAN": {"C_Q_MHz": 4.65, "η": 0.67}, "C_Q_MHz": {"r²SCAN": 5.44, "LAK": 5.16, "HSE06": 5.63}, "η": {"r²SCAN": 0.84, "LAK": 0.87, "HSE06": 0.82}}, {"nucleus": "¹¹⁵In of atom 7", "is": "a metal with a share of the trapped electrons", "neighbours": "O at 2.17, 2.18, 2.18 and 2.33 Å; nearest metal Ga at 2.68 Å", "from_the_defect_Å": 1.81, "in_the_perfect_film": "O at 2.11, 2.11, 2.14, 2.17, 2.22 and 2.44 Å; nearest metal Ga at 2.92 Å", "moved_from_there_Å": 0.46, "s_electrons_gained_in_r²SCAN": 0.12, "in_the_perfect_film_in_r²SCAN": {"C_Q_MHz": 219, "η": 0.85}, "C_Q_MHz": {"r²SCAN": -216, "LAK": -231, "HSE06": -235}, "η": {"r²SCAN": 0.33, "LAK": 0.29, "HSE06": 0.31}}, {"nucleus": "⁷¹Ga of atom 39", "is": "a metal with a share of the trapped electrons", "neighbours": "O at 1.88, 1.90 and 1.91 Å; nearest metal In at 2.68 Å", "from_the_defect_Å": 1.76, "in_the_perfect_film": "O at 1.84, 1.84, 1.85 and 1.88 Å; nearest metal Zn at 2.81 Å", "moved_from_there_Å": 0.24, "s_electrons_gained_in_r²SCAN": 0.07, "in_the_perfect_film_in_r²SCAN": {"C_Q_MHz": 9.9, "η": 0.21}, "C_Q_MHz": {"r²SCAN": -14.4, "LAK": -15.7, "HSE06": -14.8}, "η": {"r²SCAN": 0.39, "LAK": 0.39, "HSE06": 0.39}}], "other_atoms_within_4_Å": {"columns": "the atom (and its neighbours), its distance from the defect in Å, C_Q in MHz in the perfect film in r²SCAN, the same here in r²SCAN, LAK and HSE06, and η here in r²SCAN", "rows": ["O 146 (In2Ga2) 2.40 -3.01 -3.45 -3.32 -3.53 0.31", "Zn 61 (5 O) 2.48 20.2 26.4 27.0 26.5 0.54", "O 96 (In2GaZn) 2.52 2.31 1.88 1.73 2.05 0.18", "Ga 41 (4 O, was 6 O) 2.55 -14.6 -19.5 -19.6 -20.4 0.41", "O 94 (In2Ga, was In2Ga2) 3.05 2.37 1.54 1.39 1.68 0.40", "O 102 (In2GaZn) 3.19 2.80 2.49 2.39 2.57 0.65", "O 106 (In3Ga) 3.22 3.05 2.33 2.19 2.39 0.43", "O 165 (In2Ga2) 3.23 3.57 2.95 2.81 3.07 0.26", "Ga 36 (4 O) 3.49 -7.5 2.2 2.2 2.4 0.61", "O 167 (In2Zn2) 3.52 2.72 3.06 2.78 3.27 0.72", "O 154 (Ga2Zn) 3.57 4.09 3.75 3.44 3.92 0.43", "O 151 (In3Zn) 3.58 -1.80 2.30 2.09 2.47 0.62", "O 143 (InGaZn2) 3.59 2.50 1.87 1.74 2.02 1.00", "In 15 (6 O) 3.59 -173 138 137 145 0.54", "O 88 (In2GaZn) 3.63 -2.19 2.36 -2.27 2.45 0.98", "In 18 (6 O) 3.66 -81 -116 -115 -122 0.58", "O 123 (In3) 3.70 4.94 -4.49 -4.12 -4.81 0.76", "Ga 45 (6 O) 3.91 16.0 15.6 15.8 16.1 0.77", "Zn 60 (5 O) 3.92 -14.0 11.0 11.2 11.4 0.82", "O 74 (In2Ga) 3.96 2.23 1.96 1.76 2.03 0.39"]}, "run_times": ["r²SCAN ground state, with core levels and field gradients, in VASP, 2 runs (173 to 174 atoms): 596 to 797 s each on 16 vCPUs (AMD EPYC, Intel Xeon).", "LAK ground state, with core levels and field gradients, in VASP (173 atoms): 836 s on 16 vCPUs (AMD EPYC).", "HSE06 ground state, with core levels and field gradients, in VASP (173 atoms): 2,964 s on 16 vCPUs (Intel Xeon)."]}